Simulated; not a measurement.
{"formula": "CuNbO3", "space_group": "P-1", "property": "refractive index and optical absorption", "method": {"name": "r²SCAN by independent particles, moved to HSE06's gap, without excitons, local fields, phonons or spin–orbit coupling", "program": "dft", "known_error": "In our tests on 54 crystals with direct gaps over 1.2 eV, it missed the refractive index measured below the gap by 3% on average, while Abbe numbers were about a quarter too high, and absorption near the edge was often only half the measured."}, "notes": ["The onsets share the error of HSE06's gap. In our tests on 25 oxides of early transition metals to which it gave 2 to 4 eV, HSE06 missed the measured gap, mostly an edge of absorption, by 0.4 eV on average, and was usually too wide.", "Coordinates of k are in the reciprocal axes of the conventional cell.", "The remaining notes are on the crystal's structure and ground state.", "r²SCAN binds monovalent Cu in oxides too weakly against divalent Cu and the metal, by about 0.1 eV for each Cu atom in our test against measurement. So it makes Cu₂O unstable against CuO and Cu, though the real one is stable.", "r²SCAN puts Cu's and Ag's filled d levels too high, so such a compound's gap is typically 0.8 to 1.5 eV too narrow, and can close."], "caution": "The crystal's structure or ground state is in some doubt; see the notes after the results.", "values": {"refractive_index_at_long_wavelengths": 2.53, "electronic_permittivity": 6.39, "refractive_index_at_589_nm": 2.87, "refractive_index_at_589_nm_by_polarisation": {"at 34° from a": 2.55, "at 35° from b": 2.78, "at 40° from c": 3.23}, "birefringence_at_long_wavelengths": 0.335, "birefringence_at_589_nm": 0.685, "abbe_number": null, "onset_of_direct_absorption_at_1_per_μm_eV": 2.55, "onset_above_band_gap_eV": 0.21, "onset_of_direct_absorption_at_10_per_μm_eV": 2.61, "direct_absorption_at_589_nm_per_μm": 0, "efficiency_of_an_ideal_solar_cell_0.5_μm_thick_by_direct_absorption_percent": 10.5}, "structure": {"cell": {"a": 5.219, "b": 5.282, "c": 5.474, "alpha": 99.1, "beta": 104.48, "gamma": 116.24}, "sites": [["Cu", "2i", 0.2363, 0.2837, 0.0824], ["Nb", "2i", 0.1628, 0.8161, 0.4626], ["O", "2i", 0.0624, 0.4182, 0.3048], ["O", "2i", 0.2063, 0.1747, 0.7271], ["O", "2i", 0.4135, 0.0692, 0.2952]], "relaxed_in": "r²SCAN", "starting_structure": "a calculated one from the Alexandria database"}, "ground_state": {"method": "r²SCAN", "program": "dft", "energy_above_hull_meV_per_atom": 82, "magnetic_order": "none"}, "notes_on_the_results": {"notes": ["Every transition is moved up by 1.01 eV, which makes the least direct gap 2.53 eV, as in HSE06. The band gap in HSE06 is 2.34 eV, and without phonons nothing is absorbed between the two.", "The transition across r²SCAN's least direct gap, at a point near k = (0.46, 0.04, −0.39), is weak: its Kane energy 2|p|²/m is 0.01 eV, as a mean over polarisations. No transition at that point up to 3.0 eV higher has a mean Kane energy of 1 eV. But absorption is strong just above that gap, so the transition across the least direct gap doesn't describe the edge.", "Some polarisation reaches 1 per μm at 2.54 eV, and at 2.66 eV all of them do, a spread of 0.12 eV. The first polarisation lies at 31° from c and the last at 16° from a, 88° apart.", "Up to 10 eV, the mean ε₂, smoothed by 0.1 eV, has peaks of 7.4 at 3.7 eV and 5.8 at 7.2 eV.", "The mean index rises by 0.7610 from 656 to 486 nm, for an Abbe number of 2.5, which doesn't count, since the crystal absorbs at or near those wavelengths.", "Sunlight (AM1.5G) offers 8.3 mA/cm² above the band gap of 2.34 eV, of which a film 500 nm thick on a mirror, with no reflection at its front, absorbs 5.6 by direct transitions. With only the radiative loss of a perfect absorber with that gap, a film's efficiency would be 10.5%.", "The remaining notes are on the crystal's structure and ground state.", "Another structure of this formula, a measured one (COD 1530352) in space group C2/m, lies 49 meV per atom below the crystal."]}, "run_times": {"this_property": ["HSE06 single point with band energies (10 atoms, 5×5×5 k-mesh, bands at 12 k-points): 27 s on 16 vCPUs (AMD EPYC).", "r²SCAN single point with independent-particle optics (10 atoms, 150 k-points, 89 bands, k·p interpolation between the k-points): 58 s on 4 vCPUs (AMD EPYC).", "r²SCAN single point with independent-particle optics (10 atoms, 150 k-points, 1 k-point for the optics, 25 empty bands): 20 s on 4 vCPUs (AMD EPYC).", "Together these used 12 vCPU-minutes."]}}